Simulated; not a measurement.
{"formula": "PaRuZn2", "space_group": "P2_1/m", "property": "Mössbauer parameters", "of": {"nucleus": "99Ru"}, "method": {"name": "r²SCAN", "program": "dft", "known_error": "In our tests its isomer shifts missed 11 measured ones by 0.06 mm/s on average, of a range of 1.9."}, "notes": ["The parameters are for atoms at rest. Velocities are for the γ ray of 89.4 keV. The coupling is eQVzz, for the excited level's tabulated quadrupole moment Q of +231 mb (Stone, IAEA, INDC(NDS)-0833, 2021).", "The isomer shift is against Ru metal, from the density at the nucleus by a straight line that is fitted to the measured shifts of 11 sites. Four of those are complex ions, which we calculated in salts of our own choice. We haven't compared this nucleus's calculated couplings with measured ones.", "Spin–orbit coupling is left out, which can move the gradients at and beside Pa. In our tests it moved some heavy elements' by next to nothing, and Bi's in Bi₂Se₃ by over half.", "The remaining notes are on the crystal's structure and ground state.", "Few compounds of Pa have been made, so a missing competing phase is likelier than usual.", "DFT can miss strong correlation in the 5f bands of protactinium, so the real states at the Fermi level may be quite different."], "values": {"sites": {"Ru": {"isomer_shift_mm_per_s": -0.16, "quadrupole_coupling_mm_per_s": 2.07, "Vzz_1e21_V_per_m2": 26.7, "asymmetry": 0.22, "Vzz_axis": "towards a neighbouring Pa"}}}, "structure": {"cell": {"a": 4.638, "b": 6.508, "c": 4.908, "beta": 107.75}, "sites": [["Pa", "2e", 0.0373, 0.25, 0.1464], ["Ru", "2e", 0.8952, 0.25, 0.6423], ["Zn", "4f", 0.4154, 0.0522, 0.7252]], "relaxed_in": "r²SCAN", "starting_structure": "a calculated one from the Open Quantum Materials Database"}, "ground_state": {"method": "r²SCAN", "program": "dft", "energy_above_hull_meV_per_atom": 0, "magnetic_order": "none"}, "notes_on_the_results": {"notes": ["By Löwdin's projections, Ru's d orbitals hold 7.49 electrons, and dxy + dx²−y² − (dxz + dyz)/2 − dz² is +0.19, with z along the axis of Vzz. These counts move charge from anions to cations, so they compare only between sites with like neighbours, and to about 0.03 electron. A positive imbalance makes Vzz more positive, but uneven p orbitals, which aren't counted, often outweigh it."]}, "run_times": {"this_property": ["r²SCAN single point with electric field gradients, 2 runs (8 atoms): 81 s (1,344 k-points) and 92 s (2,856 k-points) on 16 vCPUs (Intel Xeon).", "r²SCAN single point (8 atoms, 648 k-points): 44 s on 16 vCPUs (Intel Xeon).", "Together these used 58 vCPU-minutes."]}}